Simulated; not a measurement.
{"formula": "W5Si3", "space_group": "I4/mcm", "property": "orbital make-up of the electronic states", "method": {"name": "r²SCAN, with Löwdin's projections of the states", "program": "our DFT code", "known_error": "In our tests on 61 crystals, our DFT code and VASP agreed within 0.05 eV on a centre and 1 point on a share nine times in ten, but another choice of orbitals often changes a share by 10 to 60% of itself, and typically moves a centre by 0.1 eV, or by 0.3 for an early metal's d and 0.7 for a metal's p."}, "notes": ["Our DFT code projects the states on free atoms' orbitals, made orthogonal by Löwdin's method, and our own script averages over energy, so counts and shares are approximate.", "A shell's centre is the mean energy of the middle 80% of its filled states, over all its element's atoms, and its marks are the means around their 10% and 90% points. Its count includes its share of the bonds, so a formally empty shell has one too.", "Energies are from the Fermi level, and states are counted down to −17 eV. A shell may have gaps between its marks, so its centre is a mean and needn't be a level. Weight in a distant band can pull a mark far out, and the centre too.", "Densities of states are of both spins, and are converged to about 5%, except beside narrow peaks and in dips. Those at the Fermi level are averaged over about 0.1 eV, so beside a steep edge they take in its tail.", "The rest of the states lies in shells that aren't named, such as most elements' outer s, or in no orbital, as between the atoms. Most metals' empty p shells aren't projected on, so their neighbours' counts and shares take in part of that weight.", "These states are calculated without spin–orbit coupling, which would split W 5d."], "structure": {"cell": {"a": 9.621, "c": 4.937}, "sites": [["W", "4b", 0, 0.5, 0.25], ["W", "16k", 0.0755, 0.2236, 0], ["Si", "4a", 0, 0, 0.25], ["Si", "8h", 0.1678, 0.6678, 0]], "relaxed_in": "r²SCAN", "starting_structure": "a calculated one from the Materials Project"}, "values": {"filled_shells": {"W 5d": {"electrons_per_atom": 5.2, "centre_eV": -3.52, "lower_mark_eV": -7.1, "upper_mark_eV": -0.9}, "Si 3p": {"electrons_per_atom": 2.8, "centre_eV": -5.19, "lower_mark_eV": -8.4, "upper_mark_eV": -2.5}}, "states_at_the_fermi_level_per_eV_per_atom": 0.46, "mean_states_per_eV_per_atom_in_ranges_from_the_fermi_level": {"−1.5 to 0 eV": 0.43, "−0.3 to 0 eV": 0.39, "0 to 0.3 eV": 0.67, "0 to 1.5 eV": 0.64}, "shares_at_the_fermi_level_percent": {"W 5d": 86, "Si 3p": 5, "the rest": 9}, "states_at_the_fermi_level_per_eV_per_atom_of_its_element": {"W 5d": 0.64, "Si 3p": 0.062}}, "ground_state": {"method": "r²SCAN", "program": "our DFT code", "energy_above_hull_meV_per_atom": 20, "magnetic_order": "none"}, "notes_on_the_results": {"notes": ["Within 1.5 eV of the Fermi level the density of states, per eV and atom and averaged over about 0.1 eV, is highest (0.79) at +0.45 eV. Within 1.5 eV of the Fermi level it is lowest (0.36) at −1.40 eV."]}, "run_times": {"this_property": ["Our DFT code, r²SCAN single point with density of states (16 atoms, 8×8×8 k-mesh, 15×15×15 k-mesh for the density of states): 38 s on 16 vCPUs (Intel Xeon)."]}}